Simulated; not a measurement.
{"formula": "HfTi2Zn3", "space_group": "P-3m1", "property": "orbital make-up of the electronic states", "method": {"name": "r²SCAN, with Löwdin's projections of the states", "program": "our DFT code", "known_error": "In our tests on 61 crystals, our DFT code and VASP agreed within 0.05 eV on a centre and 1 point on a share nine times in ten, but another choice of orbitals often changes a share by 10 to 60% of itself, and typically moves a centre by 0.1 eV, or by 0.3 for an early metal's d and 0.7 for a metal's p."}, "notes": ["Our DFT code projects the states on free atoms' orbitals, made orthogonal by Löwdin's method, and our own script averages over energy, so counts and shares are approximate.", "A shell's centre is the mean energy of the middle 80% of its filled states, over all its element's atoms, and its marks are the means around their 10% and 90% points. Its count includes its share of the bonds, so a formally empty shell has one too.", "In our tests against measurement (in arXiv:1505.05245 and arXiv:2007.11150), r²SCAN put the d states of Zn and Cd 1.6 to 3.2 eV too high.", "Energies are from the Fermi level, and states are counted down to −17 eV. A shell may have gaps between its marks, so its centre is a mean and needn't be a level. Weight in a distant band can pull a mark far out, and the centre too.", "Densities of states are of both spins, and are converged to about 5%, except beside narrow peaks and in dips. Those at the Fermi level are averaged over about 0.1 eV, so beside a steep edge they take in its tail.", "The rest of the states lies in shells that aren't named, such as most elements' outer s, or in no orbital, as between the atoms. Most metals' empty p shells aren't projected on, so their neighbours' counts and shares take in part of that weight.", "These states are calculated without spin–orbit coupling, which would split Hf 5d."], "values": {"filled_shells": {"Hf 5d": {"electrons_per_atom": 3.8, "centre_eV": -2.02, "lower_mark_eV": -5.6, "upper_mark_eV": -0.4}, "Ti 3d": {"electrons_per_atom": 3.1, "centre_eV": -1.32, "lower_mark_eV": -4.4, "upper_mark_eV": -0.3}, "Zn 3d": {"electrons_per_atom": 9.9, "centre_eV": -7.36, "lower_mark_eV": -7.6, "upper_mark_eV": -7.1}}, "states_at_the_fermi_level_per_eV_per_atom": 0.24, "mean_states_per_eV_per_atom_in_ranges_from_the_fermi_level": {"−1.5 to 0 eV": 0.78, "−0.3 to 0 eV": 0.57, "0 to 0.3 eV": 0.29, "0 to 1.5 eV": 0.87}, "shares_at_the_fermi_level_percent": {"Ti 3d": 67, "Hf 5d": 19, "Zn 3d": 1, "the rest": 13}, "states_at_the_fermi_level_per_eV_per_atom_of_its_element": {"Hf 5d": 0.27, "Ti 3d": 0.48, "Zn 3d": 0.006}}, "structure": {"cell": {"a": 4.492, "c": 5.517}, "sites": [["Hf", "1a", 0, 0, 0], ["Ti", "2d", "1/3", "2/3", 0.3381], ["Zn", "1b", 0, 0, 0.5], ["Zn", "2d", "1/3", "2/3", 0.827]], "relaxed_in": "r²SCAN", "starting_structure": "a calculated one from the Alexandria database"}, "ground_state": {"method": "r²SCAN", "program": "our DFT code", "energy_above_hull_meV_per_atom": 37, "magnetic_order": "none"}, "notes_on_the_results": {"notes": ["Within 1.5 eV of the Fermi level the density of states, per eV and atom and averaged over about 0.1 eV, is highest (1.42) at −0.60 eV. It stays above half of that from −0.88 to −0.23 eV. Within 1.5 eV of the Fermi level it is lowest (0.17) at +0.10 eV."]}, "run_times": {"this_property": ["Our DFT code, r²SCAN single point with density of states (6 atoms, 567 k-points, 3,468-point k-mesh for the density of states): 15 s on 16 vCPUs (Intel Xeon)."]}}